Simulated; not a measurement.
{"material": "Pmmn Ag₃Sn(100) on P6₃/mmc V₂GaC(0001)", "family": "joints between two conductors", "design": {"substrate": "V2GaC", "film": "Ag3Sn", "fit": 1}, "method": "One abrupt interface between two stoichiometric slabs in vacuum, at 0 K, with the film strained to the substrate. Indices are on the axes of each space group's standard setting. Each crystal was relaxed beforehand in r²SCAN+rVV10 in VASP. The learned potential PET-MAD ranked its faces and endings, and with D3 chose the arrangement, and but for magnetic metals and some other magnets set the film's thinning and inner displacements and each slab's far face, which DFT holds as they are. r²SCAN+rVV10 in our DFT code (PAW, 480 eV, dipole correction) relaxed up to 6 Å on each side of the interface, and the same atoms of each slab alone, for up to three pairs of endings. The values are those of the pair with the highest work of separation less the cost of its two cuts, which is the potential's less what the bare slabs gain in DFT.", "check_against_measurements": {"summary": "The works were compared with published values for 30 pairs. The 6 pairs of solid elements, whose values rest on estimated surface energies, were 0.27 J/m² off (root mean square), but the 24 of a metal on a carbide, nitride or boride, mostly measured as liquid drops and then raised by 28% (the median by which the solid metals' calculated surface energies exceed their liquids' measured surface tensions), were 1.3 J/m² too high on average, and their differences hardly beat predicting none (1.15 against 1.26 J/m²). The work functions of 41 faces, nearly all of elements, were 0.31 eV off, and 0.11 eV too low on average. Works between other compounds, and the distance, are unchecked. About a fifth of the library was added after this comparison: most of its magnets, ordered alloys and semimetals, every crystal of over 24 atoms, and those with Pr, Nd or a noble gas.", "properties": {"work of separation": {"bar": "missed, with an error in a change of 1.18 J/m², against a bar of 0.45 and 1.44 for predicting no change", "least_change_taken_as_resolved": "1.45 J/m²"}, "contact potential": {"bar": "missed, with an error in a change of 0.41 eV, against a bar of 0.30 and 0.82 for predicting no change", "least_change_taken_as_resolved": "0.45 eV"}}}, "warnings": ["Nothing tests how far the two crystals would react in time, or whether this interface could be grown. Other faces, endings or oxygen contents can give very different values."], "substrate": {"formula": "V2GaC", "space_group": "P6_3/mmc", "lattice_lengths_A": [2.912, 2.912, 12.758], "face": "(0001)", "cells_in_the_ending": 1, "outer_planes_before_relaxing": "V, C at 1.1 Å, V at 2.2 Å", "on_the_relaxed_bare_face": "each element's outermost atom lies at a depth of 0.0 Å for V, 1.0 Å for C and 4.3 Å for Ga", "bare_work_function_eV": 4.86}, "film": {"formula": "Ag3Sn", "space_group": "Pmmn", "lattice_lengths_A": [4.764, 6.022, 5.165], "face": "(100)", "cells_in_the_ending": 1, "outer_planes_before_relaxing": "Ag₃Sn, Ag₃Sn at 2.4 Å", "on_the_relaxed_bare_face": "each element's outermost atom lies at a depth of 0.0 Å for Sn and 0.1 Å for Ag", "note": "The lattice lengths are the unstrained crystal's, and the bare levels the strained film's.", "bare_work_function_eV": 4.54}, "fit": "1 cell of Ag₃Sn(100) on 4 of V₂GaC(0001), with [001] along [1-100], in 29.4 Å² and 52 atoms; the film is strained by −2.4% and −3.3% in the plane and +3.7% along its normal", "values": {"work_of_separation_J_per_m2": 3.6, "shortest_distance_across_A": 2.84, "contact_potential_eV": -0.32}, "standard_errors": {}, "definitions": {"work_of_separation_J_per_m2": "The energy to part the interface into two relaxed slabs, with the film still strained.", "shortest_distance_across_A": "The shortest distance between an atom of the substrate and one of the film.", "contact_potential_eV": "The film's work function less the substrate's, on the bare faces that join."}, "search": ["the learned potential PET-MAD, with D3's dispersion, relaxed 32 placings of 2 pairs of endings, and has a work of separation of 3.98 J/m² for this one", "V₂GaC ends, before relaxing and in one cell of its face, in V, C at 1.1 Å, V at 2.2 Å", "Ag₃Sn ends, before relaxing and in one cell of its face, in Ag₃Sn, Ag₃Sn at 2.4 Å"], "other_endings": [], "bonding": "shortest distance across 2.84 Å (Sn–V, the film's atom first); contacts within 1.17 times their covalent radii and 0.7 Å of both atoms' shortest: Sn–V 10.2 per nm² at 2.84 Å, Ag–V 30.6 per nm² at 2.85–2.89 Å", "structure": {"cell_A": [[0.0, 5.044, 0.0], [-5.824, 0.0, 0.0], [0.0, 0.0, 36.0]], "symbols": "Ga V C V Ga V C V Ga V C V Ga V C V Ga V C V Ga V C V Ga V C V Ga V C V Ag Ag Ag Sn Ag Ag Ag Sn Ag Ag Ag Sn Ag Ag Ag Sn Ag Ag Ag Sn", "substrate_atoms": 32, "positions_from_the_learned_potential_A": [[-2.91, 1.69, 6.5], [-1.46, 0.84, 8.59], [-2.91, 0.0, 9.69], [-2.91, 1.68, 10.79], [-1.46, 0.84, 12.88], [-2.92, 1.68, 14.98], [-2.91, 5.04, 16.09], [-1.46, 0.85, 17.16], [-4.37, 4.21, 6.5], [-2.91, 3.37, 8.59], [-4.37, 2.52, 9.69], [-4.37, 4.21, 10.79], [-2.91, 3.36, 12.88], [-4.37, 4.21, 14.98], [-4.37, 2.53, 16.08], [-2.91, 3.36, 17.17], [-5.82, 1.69, 6.5], [-4.37, 0.84, 8.59], [-0.0, 0.0, 9.69], [-0.0, 1.68, 10.79], [-4.37, 0.84, 12.88], [-5.82, 1.68, 14.98], [-5.82, 5.04, 16.09], [-4.37, 0.84, 17.17], [-1.46, 4.21, 6.5], [-0.0, 3.37, 8.59], [-1.46, 2.52, 9.69], [-1.46, 4.21, 10.79], [-0.0, 3.36, 12.88], [-1.45, 4.2, 14.98], [-1.46, 2.52, 16.08], [-5.82, 3.36, 17.17], [-1.45, 4.17, 29.29], [-5.82, 1.66, 29.25], [-2.91, 1.67, 29.25], [-4.36, 4.17, 29.5], [-4.36, 0.82, 26.82], [-5.79, 3.36, 26.83], [-2.94, 3.36, 26.83], [-1.45, 0.85, 26.79], [-1.45, 4.17, 24.33], [-0.0, 1.68, 24.33], [-2.9, 1.69, 24.33], [-4.36, 4.19, 24.33], [-4.37, 0.86, 21.86], [-5.81, 3.35, 21.87], [-2.92, 3.35, 21.87], [-1.45, 0.85, 21.91], [-1.46, 4.17, 19.46], [-0.02, 1.68, 19.45], [-2.87, 1.67, 19.45], [-4.37, 4.21, 19.46]], "relaxed_positions_A": [[-2.91, 1.69, 6.5], [-1.46, 0.84, 8.59], [-2.91, 0.0, 9.69], [-2.91, 1.68, 10.79], [-1.46, 0.84, 12.87], [-2.91, 1.68, 14.96], [-2.92, 5.04, 16.08], [-1.46, 0.85, 17.13], [-4.37, 4.21, 6.5], [-2.91, 3.37, 8.59], [-4.37, 2.52, 9.69], [-4.37, 4.21, 10.79], [-2.91, 3.36, 12.87], [-4.37, 4.21, 14.97], [-4.37, 2.53, 16.08], [-2.89, 3.35, 17.13], [-5.82, 1.69, 6.5], [-4.37, 0.84, 8.59], [-0.0, 0.0, 9.69], [-0.0, 1.68, 10.79], [-4.37, 0.84, 12.87], [-5.82, 1.68, 14.96], [-5.82, 5.04, 16.08], [-4.37, 0.85, 17.13], [-1.46, 4.21, 6.5], [0.0, 3.37, 8.59], [-1.46, 2.52, 9.69], [-1.46, 4.21, 10.79], [-0.0, 3.36, 12.87], [-1.46, 4.21, 14.97], [-1.46, 2.51, 16.05], [-5.84, 3.35, 17.13], [-1.46, 4.15, 29.35], [-5.82, 1.65, 29.31], [-2.92, 1.65, 29.31], [-4.37, 4.15, 29.56], [-4.37, 0.8, 26.88], [-5.79, 3.34, 26.89], [-2.94, 3.34, 26.89], [-1.46, 0.83, 26.86], [-1.45, 4.15, 24.4], [-0.01, 1.66, 24.4], [-2.91, 1.67, 24.4], [-4.37, 4.17, 24.4], [-4.37, 0.87, 21.92], [-5.81, 3.36, 21.91], [-2.92, 3.36, 21.91], [-1.45, 0.86, 21.93], [-1.45, 4.17, 19.45], [-0.02, 1.68, 19.46], [-2.89, 1.68, 19.46], [-4.37, 4.21, 19.41]], "largest_force_eV_per_A": 0.021}, "run_times": ["structure search with the learned potential PET-MAD and D3 (52 atoms): 151 s on 16 vCPUs (AMD EPYC).", "r²SCAN+rVV10 relaxation of a slab in our DFT code, 3 runs (20 to 52 atoms): 30 to 81 s each on 16 vCPUs (AMD EPYC, Intel Xeon).", "r²SCAN+rVV10 single point of a slab in our DFT code, 3 runs (20 to 52 atoms): 15 to 96 s each on 16 vCPUs (AMD EPYC)."]}